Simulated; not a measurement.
{"formula": "PtInF6", "space_group": "C2/m", "property": "magnetic ground state among collinear orders", "method": {"name": "r²SCAN+rVV10", "program": "dft", "known_error": "On insulators without a U in our tests, it told rightly whether a magnet has a net moment or is an antiferromagnet in 124 of 135, missed measured ordered moments by 0.4 μB on average, and gave an order to 9 of 22 that really have none. Its competing phases and elements may have used any of our builds. Put on one zero, their energies agreed within 0.13 meV per atom in nine of ten, but about one magnetic run in fifty ended in another state."}, "notes": ["The moments are spins alone, and a site's is that within a sphere whose radius is about 0.4 of its atom's shortest bond.", "A label such as F1 counts that element's sites, in the structure's order.", "The values with spin–orbit coupling rest on a further run, with no atom moved and the spins started along c. All the others leave it out.", "Without a U, the gap in r²SCAN+rVV10 of a compound with moments on an open d shell can be several times too narrow.", "With spin–orbit coupling a gap in r²SCAN+rVV10 is usually too narrow, so it needn't be nearer the real one than the gap without.", "The magnetic orders were compared without spin–orbit coupling, which is strong on Pt, and can change which is lowest."], "caution": "Some of these results are doubtful; see the notes after them.", "structure": {"cell": {"a": 5.321, "b": 8.147, "c": 5.301, "beta": 105.05}, "sites": [["Pt", "2a", 0, 0, 0], ["In", "2d", 0, 0.5, 0.5], ["F", "4i", 0.2753, 0, 0.7499], ["F", "8j", 0.2235, 0.1581, 0.2435]], "relaxed_in": "r²SCAN+rVV10", "starting_structure": "a calculated one from the Alexandria database"}, "values": {"magnetic_order": "ferromagnetic", "kind_of_order_is_decided_in_this_method": false, "net_moment_μB_per_formula_unit": 1.0, "magnetisation_T": 0.11, "site_moments_μB": {"Pt": 0.56, "F1": 0.08}, "with_spin_orbit": {"sizes_of_spin_moments_μB": {"Pt": 0.53}, "net_spin_moment_μB_per_formula_unit": 0.96}, "without_it_on_the_same_k_points": {"sizes_of_spin_moments_μB": {"Pt": 0.56}, "net_spin_moment_μB_per_formula_unit": 1.0}, "list_of_orders": [{"order": "parallel spins", "energy_meV_per_magnetic_atom": 0}, {"order": "spins opposed in all of the Pt–Pt pairs at 4.87 Å and none at 5.30 Å", "energy_meV_per_magnetic_atom": 0.1}, {"order": "spins opposed in none of the Pt–Pt pairs at 4.87 Å and all at 5.30 Å", "energy_meV_per_magnetic_atom": 0.2}, {"order": "spins opposed in all of the Pt–Pt pairs at 4.87 Å and all at 5.30 Å", "energy_meV_per_magnetic_atom": 0.3}]}, "ground_state": {"method": "r²SCAN+rVV10", "program": "dft", "energy_above_hull_meV_per_atom": 133}, "notes_on_the_results": {"notes": ["By their coarse meshes of k-points, the list's energies can be several meV off.", "The lowest orders that were compared lie within 1 meV per magnetic atom of each other, so in this method the crystal would order only below about 10 K, if at all, unless other pairs of spins couple more strongly.", "In a separate calculation of its elastic constants at 0 K, a strain lowered the structure's energy, so it came out mechanically unstable. These values are for it undistorted.", "The magnetic order is undecided, since the lowest states are too close to rank with confidence. One of them has opposed spins and no net moment, and the values are for another.", "This is the lowest state found from 11 collinear starts. The list's distances and energies, per Pt, are from rougher runs with fewer k-points, on the structure relaxed from parallel spins. With the full k-points, and relaxed only where that promised a gain, the best other state lies 0.1 meV per Pt higher. In the rougher runs, an opposed order at +0.2 meV per Pt has a gap in r²SCAN+rVV10 that is 0.19 eV wider than parallel spins'. The list leaves out further states, from +0.5 up."]}}